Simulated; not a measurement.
{"formula": "V2Rh3Ge", "space_group": "Cmmm", "property": "magnetic ground state among collinear orders", "method": {"name": "r²SCAN", "program": "dft", "known_error": "On metals of V to Ni other than oxides and halides in our tests, it told rightly whether a magnet has a net moment or is an antiferromagnet in 82 of 96, made strong magnets' net moments 14% too large on average, and gave moments to 13 of 22 that have no magnetic order. Its competing phases and elements may have used any of our builds. Put on one zero, their energies agreed within 0.13 meV per atom in nine of ten, but about one magnetic run in fifty ended in another state."}, "notes": ["The moments are spins alone, and a site's is that within a sphere whose radius is about 0.4 of its atom's shortest bond.", "A label such as V1 counts that element's sites, in the structure's order.", "The polarisation is averaged over about 0.1 eV.", "Moments that are too large can reverse the polarisation's sign, as they do in iron.", "In our tests r²SCAN made most magnetic metals' net moments too large, a few by over half. A weak moment can be several times too large, and even a large one may not be real."], "caution": "Some of these results are doubtful; see the notes after them.", "values": {"magnetic_order": "ferrimagnetic", "kind_of_order_is_decided_in_this_method": false, "net_moment_μB_per_formula_unit": 0.76, "magnetisation_T": 0.11, "site_moments_μB": {"V1": 1.37, "V2": 1.29, "V3": -0.74, "Rh1": 0.03, "Rh2": 0.03}, "spin_polarisation_at_fermi_level_percent": 6, "list_of_orders": [{"order": "the ground state's order (spins opposed in none of the V3–V3 pairs at 2.72 Å, all of the V1–V3 pairs at 2.82 Å and none of the V1–V2 pairs at 3.52 Å)", "energy_meV_per_magnetic_atom": 0}, {"order": "spins opposed in half of the V3–V3 pairs at 2.72 Å, half of the V1–V3 pairs at 2.82 Å and all of the V1–V2 pairs at 3.52 Å", "energy_meV_per_magnetic_atom": 3.3}, {"order": "spins opposed in none of the V3–V3 pairs at 2.72 Å, all of the V1–V3 pairs at 2.82 Å and half of the V1–V2 pairs at 3.52 Å", "energy_meV_per_magnetic_atom": 7.6}, {"order": "spins opposed in all of the V3–V3 pairs at 2.72 Å, all of the V1–V3 pairs at 2.82 Å and none of the V1–V2 pairs at 3.52 Å", "energy_meV_per_magnetic_atom": 24}]}, "structure": {"cell": {"a": 3.922, "b": 11.9, "c": 7.035}, "sites": [["V", "2a", 0, 0, 0], ["V", "2d", 0, 0, 0.5], ["V", "4i", 0, 0.3293, 0], ["Rh", "4l", 0, 0.5, 0.2452], ["Rh", "8n", 0, 0.1678, 0.2635], ["Ge", "4j", 0, 0.3443, 0.5]], "relaxed_in": "r²SCAN", "starting_structure": "a calculated one from the Alexandria database"}, "ground_state": {"method": "r²SCAN", "program": "dft", "energy_above_hull_meV_per_atom": 62}, "notes_on_the_results": {"notes": ["By their coarse meshes of k-points, the list's energies can be several meV off.", "The magnetic order is undecided, since the lowest states are too close to rank with confidence. One of them has opposed spins and no net moment, and the values are for another. Spins are parallel out to 2.72 Å, and opposed in all of the V1–V3 pairs at 2.82 Å and in none of the V1–V2 pairs at 3.52 Å.", "This is the lowest state found from 21 collinear starts. The list's distances and energies, per V, are from rougher runs with fewer k-points, on the structure relaxed from parallel spins. Some spins of a parallel start turned over by themselves, so there is no relaxed parallel state to compare with. The list leaves out further states, from +9.3 up."]}}